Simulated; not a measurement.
{"formula": "LaPuCd2Sb2O2", "space_group": "P4mm", "property": "band gap", "method": {"name": "HSE06, without phonons or spin–orbit coupling", "program": "dft", "known_error": "We have no test on such magnets, and in our tests on four magnetic dioxides of actinides HSE06 missed the measured gap by 0.3 eV on average."}, "notes": ["Whether the gap is direct is judged in the zone of the magnetic cell, which is twice as large as the crystal's primitive cell and folds its bands.", "Spin–orbit coupling, which is left out, splits the 5f bands of plutonium, and may change this gap markedly.", "HSE06 with spin–orbit coupling isn't set up here for magnets.", "The remaining notes are on the crystal's structure and ground state.", "A partly filled 5f shell has several states in r²SCAN, and a calculation can end in one that is up to 0.1 eV per atom above the lowest, with another gap and another ranking of the magnetic orders.", "r²SCAN puts the filled 5f levels of plutonium too high and the empty ones too low, so the real gap may be much wider than r²SCAN's.", "The ground state's two gaps alone don't show whether spin–orbit coupling has inverted the bands.", "r²SCAN can choose the wrong magnetic order, or give one to a crystal that really has none."], "caution": "The crystal's structure or ground state is in some doubt; see the notes after the results.", "values": {"band_gap_eV": 1.13, "gap_type": "indirect", "least_direct_gap_eV": 1.33, "band_gap_with_spin_orbit_eV": null}, "structure": {"cell": {"a": 4.322, "c": 9.72}, "sites": [["La", "1a", 0, 0, 0], ["Pu", "1b", 0.5, 0.5, 0.2192], ["Cd", "2c", 0.5, 0, 0.6127], ["Sb", "1a", 0, 0, 0.4149], ["Sb", "1b", 0.5, 0.5, 0.8152], ["O", "2c", 0.5, 0, 0.1182]], "relaxed_in": "r²SCAN", "starting_structure": "a calculated one from the Open Quantum Materials Database"}, "ground_state": {"method": "r²SCAN", "program": "dft", "energy_above_hull_meV_per_atom": 32, "band_gap_eV": 0.26, "band_gap_with_spin_orbit_eV": 0.16, "magnetic_order": "antiferromagnetic"}, "notes_on_the_results": {"notes": ["The remaining notes are on the crystal's structure and ground state.", "The ground state's moments on plutonium are the spins alone, without the orbital moments that spin–orbit coupling brings. The real moments on plutonium, and their order, may be quite different, or they may vanish."]}, "run_times": {"this_property": ["HSE06 single point with band energies, 2 runs (16 atoms, 32 k-points, bands at 11 k-points, spin-polarised): 14 to 44 min each on 16 vCPUs (AMD EPYC).", "PBEsol+U single point, 2 runs (16 atoms, 12 k-points, spin-polarised): 12 to 13 s each on 4 vCPUs (AMD EPYC).", "PBEsol+U search for the lowest filling of the orbitals (16 atoms, 12 k-points, spin-polarised, light settings): 3.1 min on 4 vCPUs (AMD EPYC).", "Together these used 16 vCPU-hours."]}}